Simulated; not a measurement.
{"series": "Responses to fields and strains: Hf0.25Zr0.75O2 with 1 X on cation sites and 1 anion vacancy, in a cell of 32 formula units, stress-free", "what_changes": "the element X", "about": "These values are gathered from the members' own records, and the series may have further members that aren't given here. A pair of members is compared in the methods that have both. The methods disagree on it if two put it in opposite orders, each by more than any stated margin, and it's otherwise too close to tell if one is within that margin. Signs are counted likewise. A percentage is null where the mean size is within the margin. Agreement between methods doesn't show that they're right.", "quantities": [{"quantity": "the polar phase's mean static permittivity", "methods_and_checks": ["DFT, for one domain at 0 K, from structures that the learned potential PET-MAD proposed. Each functional has its own relaxations. Against measurements, the static permittivity of stress-free cells in r²SCAN+rVV10 had errors of −31 to +145% (8 values) in HfO2 and its alloys and −11 to +27% (6 values) in ZrO2 and its alloys."], "members": [{"member": "Sr", "r²SCAN+rVV10": 24.2, "r²SCAN": 25.1, "PBEsol": 25.6, "LDA": 24.0, "HSE06": 24.1}, {"member": "Mg", "r²SCAN+rVV10": 24.0, "r²SCAN": 24.8, "PBEsol": 25.3, "LDA": 23.8, "HSE06": 23.7}, {"member": "Ca", "r²SCAN+rVV10": 24.1, "r²SCAN": 24.9, "PBEsol": 25.4, "LDA": 23.9, "HSE06": 23.9}, {"member": "Ba", "r²SCAN+rVV10": 24.4, "r²SCAN": 25.2, "PBEsol": 25.7, "LDA": 24.1, "HSE06": 24.3}], "agreement": {"margin": 0.2, "all methods": {"on_each_member's_sign": {"agree": 4, "disagree": 0}, "on_each_pair's_order": {"agree": 1, "disagree": 0, "too_close_to_tell": 5}}, "r²SCAN against r²SCAN+rVV10": {"on_each_member's_sign": {"agree": 4, "disagree": 0}, "on_each_pair's_order": {"agree": 2, "disagree": 0, "too_close_to_tell": 4}, "mean_difference": 0.825, "mean_absolute_difference_as_percent_of_the_mean_size": 3.4, "mean_absolute_difference_in_changes_between_members_as_percent_of_their_mean_size": 23.1}, "PBEsol against r²SCAN+rVV10": {"on_each_member's_sign": {"agree": 4, "disagree": 0}, "on_each_pair's_order": {"agree": 2, "disagree": 0, "too_close_to_tell": 4}, "mean_difference": 1.33, "mean_absolute_difference_as_percent_of_the_mean_size": 5.5, "mean_absolute_difference_in_changes_between_members_as_percent_of_their_mean_size": 23.1}, "LDA against r²SCAN+rVV10": {"on_each_member's_sign": {"agree": 4, "disagree": 0}, "on_each_pair's_order": {"agree": 1, "disagree": 0, "too_close_to_tell": 5}, "mean_difference": -0.225, "mean_absolute_difference_as_percent_of_the_mean_size": 0.9, "mean_absolute_difference_in_changes_between_members_as_percent_of_their_mean_size": 23.1}, "HSE06 against r²SCAN+rVV10": {"on_each_member's_sign": {"agree": 4, "disagree": 0}, "on_each_pair's_order": {"agree": 2, "disagree": 0, "too_close_to_tell": 4}, "mean_difference": -0.175, "mean_absolute_difference_as_percent_of_the_mean_size": 0.7, "mean_absolute_difference_in_changes_between_members_as_percent_of_their_mean_size": 53.8}}}, {"quantity": "the polar phase's e33, in C/m²", "methods_and_checks": ["DFT, for one domain at 0 K, from structures that the learned potential PET-MAD proposed. Each functional has its own relaxations. Signs are for an axis along the polarisation, as counted from the fluorite structure. This quantity wasn't checked against measurements in HfO2 or ZrO2."], "members": [{"member": "Sr", "r²SCAN+rVV10": -1.56, "r²SCAN": -1.37, "PBEsol": -1.45, "LDA": -1.69, "HSE06": -1.3}, {"member": "Mg", "r²SCAN+rVV10": -1.42, "r²SCAN": -1.28, "PBEsol": -1.34, "LDA": -1.54, "HSE06": -1.23}, {"member": "Ca", "r²SCAN+rVV10": -1.46, "r²SCAN": -1.27, "PBEsol": -1.34, "LDA": -1.57, "HSE06": -1.19}, {"member": "Ba", "r²SCAN+rVV10": -1.58, "r²SCAN": -1.4, "PBEsol": -1.49, "LDA": -1.75, "HSE06": -1.34}], "agreement": {"margin": 0.015, "all methods": {"on_each_member's_sign": {"agree": 4, "disagree": 0}, "on_each_pair's_order": {"agree": 5, "disagree": 1}}, "r²SCAN against r²SCAN+rVV10": {"on_each_member's_sign": {"agree": 4, "disagree": 0}, "on_each_pair's_order": {"agree": 5, "disagree": 0, "too_close_to_tell": 1}, "mean_difference": 0.175, "mean_absolute_difference_as_percent_of_the_mean_size": 11.6, "mean_absolute_difference_in_changes_between_members_as_percent_of_their_mean_size": 27.6}, "PBEsol against r²SCAN+rVV10": {"on_each_member's_sign": {"agree": 4, "disagree": 0}, "on_each_pair's_order": {"agree": 5, "disagree": 0, "too_close_to_tell": 1}, "mean_difference": 0.1, "mean_absolute_difference_as_percent_of_the_mean_size": 6.6, "mean_absolute_difference_in_changes_between_members_as_percent_of_their_mean_size": 24.1}, "LDA against r²SCAN+rVV10": {"on_each_member's_sign": {"agree": 4, "disagree": 0}, "on_each_pair's_order": {"agree": 6, "disagree": 0}, "mean_difference": -0.133, "mean_absolute_difference_as_percent_of_the_mean_size": 8.8, "mean_absolute_difference_in_changes_between_members_as_percent_of_their_mean_size": 32.8}, "HSE06 against r²SCAN+rVV10": {"on_each_member's_sign": {"agree": 4, "disagree": 0}, "on_each_pair's_order": {"agree": 5, "disagree": 1}, "mean_difference": 0.24, "mean_absolute_difference_as_percent_of_the_mean_size": 15.9, "mean_absolute_difference_in_changes_between_members_as_percent_of_their_mean_size": 44.8}}}, {"quantity": "the polar phase's d33 with its plane clamped, in pm/V", "methods_and_checks": ["DFT, for one domain at 0 K, from structures that the learned potential PET-MAD proposed. Each functional has its own relaxations. Signs are for an axis along the polarisation, as counted from the fluorite structure. This quantity wasn't checked against measurements in HfO2 or ZrO2."], "members": [{"member": "Sr", "r²SCAN+rVV10": -4.31, "r²SCAN": -3.74, "PBEsol": -4.13, "LDA": -4.67, "HSE06": -3.4}, {"member": "Mg", "r²SCAN+rVV10": -3.74, "r²SCAN": -3.35, "PBEsol": -3.64, "LDA": -4.05, "HSE06": -3.13}, {"member": "Ca", "r²SCAN+rVV10": -3.88, "r²SCAN": -3.35, "PBEsol": -3.7, "LDA": -4.17, "HSE06": -3.03}, {"member": "Ba", "r²SCAN+rVV10": -4.46, "r²SCAN": -3.89, "PBEsol": -4.34, "LDA": -4.98, "HSE06": -3.61}], "agreement": {"margin": 0.05, "all methods": {"on_each_member's_sign": {"agree": 4, "disagree": 0}, "on_each_pair's_order": {"agree": 5, "disagree": 1}}, "r²SCAN against r²SCAN+rVV10": {"on_each_member's_sign": {"agree": 4, "disagree": 0}, "on_each_pair's_order": {"agree": 5, "disagree": 0, "too_close_to_tell": 1}, "mean_difference": 0.515, "mean_absolute_difference_as_percent_of_the_mean_size": 12.6, "mean_absolute_difference_in_changes_between_members_as_percent_of_their_mean_size": 22.4}, "PBEsol against r²SCAN+rVV10": {"on_each_member's_sign": {"agree": 4, "disagree": 0}, "on_each_pair's_order": {"agree": 6, "disagree": 0}, "mean_difference": 0.145, "mean_absolute_difference_as_percent_of_the_mean_size": 3.5, "mean_absolute_difference_in_changes_between_members_as_percent_of_their_mean_size": 11.6}, "LDA against r²SCAN+rVV10": {"on_each_member's_sign": {"agree": 4, "disagree": 0}, "on_each_pair's_order": {"agree": 6, "disagree": 0}, "mean_difference": -0.37, "mean_absolute_difference_as_percent_of_the_mean_size": 9.0, "mean_absolute_difference_in_changes_between_members_as_percent_of_their_mean_size": 28.6}, "HSE06 against r²SCAN+rVV10": {"on_each_member's_sign": {"agree": 4, "disagree": 0}, "on_each_pair's_order": {"agree": 5, "disagree": 1}, "mean_difference": 0.805, "mean_absolute_difference_as_percent_of_the_mean_size": 19.6, "mean_absolute_difference_in_changes_between_members_as_percent_of_their_mean_size": 34.7}}}, {"quantity": "the tetragonal phase's mean static permittivity", "methods_and_checks": ["DFT, for one domain at 0 K, from structures that the learned potential PET-MAD proposed. Each functional has its own relaxations. Against measurements, the static permittivity of stress-free cells in r²SCAN+rVV10 had errors of −31 to +145% (8 values) in HfO2 and its alloys and −11 to +27% (6 values) in ZrO2 and its alloys."], "members": [{"member": "Sr", "note": "In r²SCAN+rVV10, r²SCAN, PBEsol and HSE06 the tetragonal cell has distorted with the cell's own period, and only 55 to 74% of the Hf and Zr that could have eight bonds keep them. That can halve its permittivity.", "r²SCAN+rVV10": 37.5, "r²SCAN": 40.5, "PBEsol": 37.1, "LDA": 39.0, "HSE06": 55.4}, {"member": "Mg", "r²SCAN+rVV10": 51.9, "r²SCAN": 62.7, "PBEsol": 55.9, "LDA": 41.2, "HSE06": 56.7}, {"member": "Ca", "r²SCAN+rVV10": 49.6, "r²SCAN": 58.4, "PBEsol": 53.2, "LDA": 40.5, "HSE06": 55.4}, {"member": "Ba", "note": "In every method the tetragonal cell has distorted with the cell's own period, and only 33 to 74% of the Hf and Zr that could have eight bonds keep them. That can halve its permittivity.", "r²SCAN+rVV10": 37.5, "r²SCAN": 43.1, "PBEsol": 38.1, "LDA": 36.0, "HSE06": 33.1}], "agreement": {"margin": 0.4, "all methods": {"on_each_member's_sign": {"agree": 4, "disagree": 0}, "on_each_pair's_order": {"agree": 4, "disagree": 1, "too_close_to_tell": 1}}, "r²SCAN against r²SCAN+rVV10": {"on_each_member's_sign": {"agree": 4, "disagree": 0}, "on_each_pair's_order": {"agree": 5, "disagree": 0, "too_close_to_tell": 1}, "mean_difference": 7.05, "mean_absolute_difference_as_percent_of_the_mean_size": 16.0, "mean_absolute_difference_in_changes_between_members_as_percent_of_their_mean_size": 48.1}, "PBEsol against r²SCAN+rVV10": {"on_each_member's_sign": {"agree": 4, "disagree": 0}, "on_each_pair's_order": {"agree": 5, "disagree": 0, "too_close_to_tell": 1}, "mean_difference": 1.95, "mean_absolute_difference_as_percent_of_the_mean_size": 4.9, "mean_absolute_difference_in_changes_between_members_as_percent_of_their_mean_size": 29.3}, "LDA against r²SCAN+rVV10": {"on_each_member's_sign": {"agree": 4, "disagree": 0}, "on_each_pair's_order": {"agree": 5, "disagree": 0, "too_close_to_tell": 1}, "mean_difference": -4.95, "mean_absolute_difference_as_percent_of_the_mean_size": 12.9, "mean_absolute_difference_in_changes_between_members_as_percent_of_their_mean_size": 79.9}, "HSE06 against r²SCAN+rVV10": {"on_each_member's_sign": {"agree": 4, "disagree": 0}, "on_each_pair's_order": {"agree": 4, "disagree": 0, "too_close_to_tell": 2}, "mean_difference": 6.03, "mean_absolute_difference_as_percent_of_the_mean_size": 18.6, "mean_absolute_difference_in_changes_between_members_as_percent_of_their_mean_size": 122.8}}}, {"quantity": "the monoclinic phase's mean static permittivity", "methods_and_checks": ["DFT, for one domain at 0 K, from structures that the learned potential PET-MAD proposed. Each functional has its own relaxations. Against measurements, the static permittivity of stress-free cells in r²SCAN+rVV10 had errors of −31 to +145% (8 values) in HfO2 and its alloys and −11 to +27% (6 values) in ZrO2 and its alloys."], "members": [{"member": "Sr", "r²SCAN+rVV10": 19.3, "r²SCAN": 19.7, "PBEsol": 20.2, "LDA": 19.0, "HSE06": 19.0}, {"member": "Mg", "r²SCAN+rVV10": 18.8, "r²SCAN": 19.2, "PBEsol": 19.8, "LDA": 18.7, "HSE06": 18.5}, {"member": "Ca", "r²SCAN+rVV10": 18.9, "r²SCAN": 19.3, "PBEsol": 19.9, "LDA": 18.7, "HSE06": 18.6}, {"member": "Ba", "r²SCAN+rVV10": 19.5, "r²SCAN": 20.0, "PBEsol": 20.5, "LDA": 19.3, "HSE06": 19.2}], "agreement": {"margin": 0.2, "all methods": {"on_each_member's_sign": {"agree": 4, "disagree": 0}, "on_each_pair's_order": {"agree": 4, "disagree": 0, "too_close_to_tell": 2}}, "r²SCAN against r²SCAN+rVV10": {"on_each_member's_sign": {"agree": 4, "disagree": 0}, "on_each_pair's_order": {"agree": 4, "disagree": 0, "too_close_to_tell": 2}, "mean_difference": 0.425, "mean_absolute_difference_as_percent_of_the_mean_size": 2.2, "mean_absolute_difference_in_changes_between_members_as_percent_of_their_mean_size": 12.0}, "PBEsol against r²SCAN+rVV10": {"on_each_member's_sign": {"agree": 4, "disagree": 0}, "on_each_pair's_order": {"agree": 4, "disagree": 0, "too_close_to_tell": 2}, "mean_difference": 0.975, "mean_absolute_difference_as_percent_of_the_mean_size": 5.1, "mean_absolute_difference_in_changes_between_members_as_percent_of_their_mean_size": 12.0}, "LDA against r²SCAN+rVV10": {"on_each_member's_sign": {"agree": 4, "disagree": 0}, "on_each_pair's_order": {"agree": 4, "disagree": 0, "too_close_to_tell": 2}, "mean_difference": -0.2, "mean_absolute_difference_as_percent_of_the_mean_size": 1.0, "mean_absolute_difference_in_changes_between_members_as_percent_of_their_mean_size": 24.0}, "HSE06 against r²SCAN+rVV10": {"on_each_member's_sign": {"agree": 4, "disagree": 0}, "on_each_pair's_order": {"agree": 4, "disagree": 0, "too_close_to_tell": 2}, "mean_difference": -0.3, "mean_absolute_difference_as_percent_of_the_mean_size": 1.6, "mean_absolute_difference_in_changes_between_members_as_percent_of_their_mean_size": 0.0}}}]}